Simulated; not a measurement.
{"series": "F going under IrSi(011)", "what_changes": "the coverage", "about": "These values are gathered from the members' own records, and the series may have further members that aren't given here. A pair of members is compared in the methods that have both. The methods disagree on it if two put it in opposite orders, each by more than any stated margin, and it's otherwise too close to tell if one is within that margin. Signs are counted likewise. A percentage is null where the mean size is within the margin. Agreement between methods doesn't show that they're right.", "quantities": [{"quantity": "the shallow state's energy over that on the face, in eV", "methods_and_checks": ["Plane-wave PAW DFT in VASP 6.6.1, with its usual datasets at 450 eV. rev-vdW-DF2 made the structures, from the proposals of the learned potential PET-MAD. RPBE, BEEF-vdW and r²SCAN+rVV10 are single points on those, with all lengths scaled to each one's own lattice. The face is an ideal one, in a small cell with no other defect, and energies are electronic unless they say otherwise. The shallow zone is the first 2 to 3 Å under the face, and the deep one the next as many. The values are for one atom going under, while any others stay on the face. Our check against measurements, mostly quoted ones, had only lone atoms in pure metals, with no halogen and only two on a lattice site. It added the interstitials' zero-point energies. For the deepest H's energy against the enthalpy of solution in the bulk, in 14 cases (H), rev-vdW-DF2 was off by a mean 0.11 eV (24% of their mean size), and by 21% in the changes between them, which met our mark. The first figure is 42% in RPBE, 52% in BEEF-vdW and 23% in r²SCAN+rVV10. For the face's state against the deepest, beside the enthalpy of segregation, in 15 cases (C, S, Si and H), rev-vdW-DF2 was off by a mean 0.29 eV (23% of their mean size), and by 56% in the changes between them, which missed our mark. The first figure is 25% in RPBE, 25% in BEEF-vdW and 30% in r²SCAN+rVV10. Those on a lattice site were off by 0.70 eV (50%) and 0.75 eV (79%), against measurements that we had marked beforehand as weak. For the barriers against measured ones, most of which are of diffusion in the bulk and were set beside the inner hop's, in 15 cases (C, H, N and O), rev-vdW-DF2 was off by a mean 0.24 eV (18% of their mean size), and by 34% in the changes between them, which missed our mark. The first figure is 17% in RPBE, 19% in BEEF-vdW and 19% in r²SCAN+rVV10."], "members": [{"member": "1.3 on each nm²", "note": "The shallow state has one of the film's atoms 1.2 Å off its site, so its energy includes that rearrangement. The deep state has a whole plane of the film shifted sideways by 0.3 Å, so its energy may depend on the slab's size. The top before the deep state has a whole plane of the film shifted sideways by 0.5 Å, so its energy may depend on the slab's size.", "rev-vdW-DF2": 4.09, "RPBE": 4.26, "BEEF-vdW": 4.26, "r²SCAN+rVV10": 4.2}, {"member": "5.1 on each nm²", "note": "The shallow state has one of the film's atoms 1.4 Å off its site, so its energy includes that rearrangement. The deep state has a whole plane of the film shifted sideways by 0.4 Å, so its energy may depend on the slab's size. The top before the shallow state isn't on PET-MAD's lowest route, which gave none in DFT, so it may be too high. The search hadn't ended after 164 DFT calculations. The top before the deep state has a whole plane of the film shifted sideways by 0.5 Å, so its energy may depend on the slab's size.", "rev-vdW-DF2": 3.69, "RPBE": 3.94, "BEEF-vdW": 3.85, "r²SCAN+rVV10": 3.83}], "agreement": {"margin": 0.05, "all methods": {"on_each_member's_sign": {"agree": 2, "disagree": 0}, "on_each_pair's_order": {"agree": 1, "disagree": 0}}, "RPBE against rev-vdW-DF2": {"on_each_member's_sign": {"agree": 2, "disagree": 0}, "on_each_pair's_order": {"agree": 1, "disagree": 0}, "mean_difference": 0.21, "mean_absolute_difference_as_percent_of_the_mean_size": 5.4, "mean_absolute_difference_in_changes_between_members_as_percent_of_their_mean_size": 20.0}, "BEEF-vdW against rev-vdW-DF2": {"on_each_member's_sign": {"agree": 2, "disagree": 0}, "on_each_pair's_order": {"agree": 1, "disagree": 0}, "mean_difference": 0.165, "mean_absolute_difference_as_percent_of_the_mean_size": 4.2, "mean_absolute_difference_in_changes_between_members_as_percent_of_their_mean_size": 2.5}, "r²SCAN+rVV10 against rev-vdW-DF2": {"on_each_member's_sign": {"agree": 2, "disagree": 0}, "on_each_pair's_order": {"agree": 1, "disagree": 0}, "mean_difference": 0.125, "mean_absolute_difference_as_percent_of_the_mean_size": 3.2, "mean_absolute_difference_in_changes_between_members_as_percent_of_their_mean_size": 7.5}}}, {"quantity": "the deep state's energy over that on the face, in eV", "methods_and_checks": ["Plane-wave PAW DFT in VASP 6.6.1, with its usual datasets at 450 eV. rev-vdW-DF2 made the structures, from the proposals of the learned potential PET-MAD. RPBE, BEEF-vdW and r²SCAN+rVV10 are single points on those, with all lengths scaled to each one's own lattice. The face is an ideal one, in a small cell with no other defect, and energies are electronic unless they say otherwise. The shallow zone is the first 2 to 3 Å under the face, and the deep one the next as many. The values are for one atom going under, while any others stay on the face. Our check against measurements, mostly quoted ones, had only lone atoms in pure metals, with no halogen and only two on a lattice site. It added the interstitials' zero-point energies. For the deepest H's energy against the enthalpy of solution in the bulk, in 14 cases (H), rev-vdW-DF2 was off by a mean 0.11 eV (24% of their mean size), and by 21% in the changes between them, which met our mark. The first figure is 42% in RPBE, 52% in BEEF-vdW and 23% in r²SCAN+rVV10. For the face's state against the deepest, beside the enthalpy of segregation, in 15 cases (C, S, Si and H), rev-vdW-DF2 was off by a mean 0.29 eV (23% of their mean size), and by 56% in the changes between them, which missed our mark. The first figure is 25% in RPBE, 25% in BEEF-vdW and 30% in r²SCAN+rVV10. Those on a lattice site were off by 0.70 eV (50%) and 0.75 eV (79%), against measurements that we had marked beforehand as weak. For the barriers against measured ones, most of which are of diffusion in the bulk and were set beside the inner hop's, in 15 cases (C, H, N and O), rev-vdW-DF2 was off by a mean 0.24 eV (18% of their mean size), and by 34% in the changes between them, which missed our mark. The first figure is 17% in RPBE, 19% in BEEF-vdW and 19% in r²SCAN+rVV10."], "members": [{"member": "1.3 on each nm²", "note": "The shallow state has one of the film's atoms 1.2 Å off its site, so its energy includes that rearrangement. The deep state has a whole plane of the film shifted sideways by 0.3 Å, so its energy may depend on the slab's size. The top before the deep state has a whole plane of the film shifted sideways by 0.5 Å, so its energy may depend on the slab's size.", "rev-vdW-DF2": 4.6, "RPBE": 4.77, "BEEF-vdW": 4.76, "r²SCAN+rVV10": 4.78}, {"member": "5.1 on each nm²", "note": "The shallow state has one of the film's atoms 1.4 Å off its site, so its energy includes that rearrangement. The deep state has a whole plane of the film shifted sideways by 0.4 Å, so its energy may depend on the slab's size. The top before the shallow state isn't on PET-MAD's lowest route, which gave none in DFT, so it may be too high. The search hadn't ended after 164 DFT calculations. The top before the deep state has a whole plane of the film shifted sideways by 0.5 Å, so its energy may depend on the slab's size.", "rev-vdW-DF2": 4.64, "RPBE": 4.81, "BEEF-vdW": 4.8, "r²SCAN+rVV10": 4.86}], "agreement": {"margin": 0.05, "all methods": {"on_each_member's_sign": {"agree": 2, "disagree": 0}, "on_each_pair's_order": {"agree": 0, "disagree": 0, "too_close_to_tell": 1}}, "RPBE against rev-vdW-DF2": {"on_each_member's_sign": {"agree": 2, "disagree": 0}, "on_each_pair's_order": {"agree": 0, "disagree": 0, "too_close_to_tell": 1}, "mean_difference": 0.17, "mean_absolute_difference_as_percent_of_the_mean_size": 3.7, "mean_absolute_difference_in_changes_between_members_as_percent_of_their_mean_size": null}, "BEEF-vdW against rev-vdW-DF2": {"on_each_member's_sign": {"agree": 2, "disagree": 0}, "on_each_pair's_order": {"agree": 0, "disagree": 0, "too_close_to_tell": 1}, "mean_difference": 0.16, "mean_absolute_difference_as_percent_of_the_mean_size": 3.5, "mean_absolute_difference_in_changes_between_members_as_percent_of_their_mean_size": null}, "r²SCAN+rVV10 against rev-vdW-DF2": {"on_each_member's_sign": {"agree": 2, "disagree": 0}, "on_each_pair's_order": {"agree": 0, "disagree": 0, "too_close_to_tell": 1}, "mean_difference": 0.2, "mean_absolute_difference_as_percent_of_the_mean_size": 4.3, "mean_absolute_difference_in_changes_between_members_as_percent_of_their_mean_size": null}}}, {"quantity": "the barrier from the face to the shallow state, in eV", "methods_and_checks": ["Plane-wave PAW DFT in VASP 6.6.1, with its usual datasets at 450 eV. rev-vdW-DF2 made the structures, from the proposals of the learned potential PET-MAD. RPBE, BEEF-vdW and r²SCAN+rVV10 are single points on those, with all lengths scaled to each one's own lattice. The face is an ideal one, in a small cell with no other defect, and energies are electronic unless they say otherwise. The shallow zone is the first 2 to 3 Å under the face, and the deep one the next as many. The values are for one atom going under, while any others stay on the face. Our check against measurements, mostly quoted ones, had only lone atoms in pure metals, with no halogen and only two on a lattice site. It added the interstitials' zero-point energies. For the deepest H's energy against the enthalpy of solution in the bulk, in 14 cases (H), rev-vdW-DF2 was off by a mean 0.11 eV (24% of their mean size), and by 21% in the changes between them, which met our mark. The first figure is 42% in RPBE, 52% in BEEF-vdW and 23% in r²SCAN+rVV10. For the face's state against the deepest, beside the enthalpy of segregation, in 15 cases (C, S, Si and H), rev-vdW-DF2 was off by a mean 0.29 eV (23% of their mean size), and by 56% in the changes between them, which missed our mark. The first figure is 25% in RPBE, 25% in BEEF-vdW and 30% in r²SCAN+rVV10. Those on a lattice site were off by 0.70 eV (50%) and 0.75 eV (79%), against measurements that we had marked beforehand as weak. For the barriers against measured ones, most of which are of diffusion in the bulk and were set beside the inner hop's, in 15 cases (C, H, N and O), rev-vdW-DF2 was off by a mean 0.24 eV (18% of their mean size), and by 34% in the changes between them, which missed our mark. The first figure is 17% in RPBE, 19% in BEEF-vdW and 19% in r²SCAN+rVV10."], "members": [{"member": "1.3 on each nm²", "note": "The shallow state has one of the film's atoms 1.2 Å off its site, so its energy includes that rearrangement. The deep state has a whole plane of the film shifted sideways by 0.3 Å, so its energy may depend on the slab's size. The top before the deep state has a whole plane of the film shifted sideways by 0.5 Å, so its energy may depend on the slab's size.", "rev-vdW-DF2": 5.56, "RPBE": 5.79, "BEEF-vdW": 5.68, "r²SCAN+rVV10": 5.96}, {"member": "5.1 on each nm²", "note": "The shallow state has one of the film's atoms 1.4 Å off its site, so its energy includes that rearrangement. The deep state has a whole plane of the film shifted sideways by 0.4 Å, so its energy may depend on the slab's size. The top before the shallow state isn't on PET-MAD's lowest route, which gave none in DFT, so it may be too high. The search hadn't ended after 164 DFT calculations. The top before the deep state has a whole plane of the film shifted sideways by 0.5 Å, so its energy may depend on the slab's size.", "rev-vdW-DF2": 5.44, "RPBE": 5.56, "BEEF-vdW": 5.48, "r²SCAN+rVV10": 5.68}], "agreement": {"margin": 0.05, "all methods": {"on_each_member's_sign": {"agree": 2, "disagree": 0}, "on_each_pair's_order": {"agree": 1, "disagree": 0}}, "RPBE against rev-vdW-DF2": {"on_each_member's_sign": {"agree": 2, "disagree": 0}, "on_each_pair's_order": {"agree": 1, "disagree": 0}, "mean_difference": 0.175, "mean_absolute_difference_as_percent_of_the_mean_size": 3.2, "mean_absolute_difference_in_changes_between_members_as_percent_of_their_mean_size": 91.7}, "BEEF-vdW against rev-vdW-DF2": {"on_each_member's_sign": {"agree": 2, "disagree": 0}, "on_each_pair's_order": {"agree": 1, "disagree": 0}, "mean_difference": 0.08, "mean_absolute_difference_as_percent_of_the_mean_size": 1.5, "mean_absolute_difference_in_changes_between_members_as_percent_of_their_mean_size": 66.7}, "r²SCAN+rVV10 against rev-vdW-DF2": {"on_each_member's_sign": {"agree": 2, "disagree": 0}, "on_each_pair's_order": {"agree": 1, "disagree": 0}, "mean_difference": 0.32, "mean_absolute_difference_as_percent_of_the_mean_size": 5.8, "mean_absolute_difference_in_changes_between_members_as_percent_of_their_mean_size": 133.3}}}, {"quantity": "the barrier from the shallow state to the deep state, in eV", "methods_and_checks": ["Plane-wave PAW DFT in VASP 6.6.1, with its usual datasets at 450 eV. rev-vdW-DF2 made the structures, from the proposals of the learned potential PET-MAD. RPBE, BEEF-vdW and r²SCAN+rVV10 are single points on those, with all lengths scaled to each one's own lattice. The face is an ideal one, in a small cell with no other defect, and energies are electronic unless they say otherwise. The shallow zone is the first 2 to 3 Å under the face, and the deep one the next as many. The values are for one atom going under, while any others stay on the face. Our check against measurements, mostly quoted ones, had only lone atoms in pure metals, with no halogen and only two on a lattice site. It added the interstitials' zero-point energies. For the deepest H's energy against the enthalpy of solution in the bulk, in 14 cases (H), rev-vdW-DF2 was off by a mean 0.11 eV (24% of their mean size), and by 21% in the changes between them, which met our mark. The first figure is 42% in RPBE, 52% in BEEF-vdW and 23% in r²SCAN+rVV10. For the face's state against the deepest, beside the enthalpy of segregation, in 15 cases (C, S, Si and H), rev-vdW-DF2 was off by a mean 0.29 eV (23% of their mean size), and by 56% in the changes between them, which missed our mark. The first figure is 25% in RPBE, 25% in BEEF-vdW and 30% in r²SCAN+rVV10. Those on a lattice site were off by 0.70 eV (50%) and 0.75 eV (79%), against measurements that we had marked beforehand as weak. For the barriers against measured ones, most of which are of diffusion in the bulk and were set beside the inner hop's, in 15 cases (C, H, N and O), rev-vdW-DF2 was off by a mean 0.24 eV (18% of their mean size), and by 34% in the changes between them, which missed our mark. The first figure is 17% in RPBE, 19% in BEEF-vdW and 19% in r²SCAN+rVV10."], "members": [{"member": "1.3 on each nm²", "note": "The shallow state has one of the film's atoms 1.2 Å off its site, so its energy includes that rearrangement. The deep state has a whole plane of the film shifted sideways by 0.3 Å, so its energy may depend on the slab's size. The top before the deep state has a whole plane of the film shifted sideways by 0.5 Å, so its energy may depend on the slab's size.", "rev-vdW-DF2": 0.94, "RPBE": 0.93, "BEEF-vdW": 0.96, "r²SCAN+rVV10": 1.07}, {"member": "5.1 on each nm²", "note": "The shallow state has one of the film's atoms 1.4 Å off its site, so its energy includes that rearrangement. The deep state has a whole plane of the film shifted sideways by 0.4 Å, so its energy may depend on the slab's size. The top before the shallow state isn't on PET-MAD's lowest route, which gave none in DFT, so it may be too high. The search hadn't ended after 164 DFT calculations. The top before the deep state has a whole plane of the film shifted sideways by 0.5 Å, so its energy may depend on the slab's size.", "rev-vdW-DF2": 1.59, "RPBE": 1.49, "BEEF-vdW": 1.6, "r²SCAN+rVV10": 1.75}], "agreement": {"margin": 0.05, "all methods": {"on_each_member's_sign": {"agree": 2, "disagree": 0}, "on_each_pair's_order": {"agree": 1, "disagree": 0}}, "RPBE against rev-vdW-DF2": {"on_each_member's_sign": {"agree": 2, "disagree": 0}, "on_each_pair's_order": {"agree": 1, "disagree": 0}, "mean_difference": -0.055, "mean_absolute_difference_as_percent_of_the_mean_size": 4.3, "mean_absolute_difference_in_changes_between_members_as_percent_of_their_mean_size": 13.8}, "BEEF-vdW against rev-vdW-DF2": {"on_each_member's_sign": {"agree": 2, "disagree": 0}, "on_each_pair's_order": {"agree": 1, "disagree": 0}, "mean_difference": 0.015, "mean_absolute_difference_as_percent_of_the_mean_size": 1.2, "mean_absolute_difference_in_changes_between_members_as_percent_of_their_mean_size": 1.5}, "r²SCAN+rVV10 against rev-vdW-DF2": {"on_each_member's_sign": {"agree": 2, "disagree": 0}, "on_each_pair's_order": {"agree": 1, "disagree": 0}, "mean_difference": 0.145, "mean_absolute_difference_as_percent_of_the_mean_size": 11.5, "mean_absolute_difference_in_changes_between_members_as_percent_of_their_mean_size": 4.6}}}]}